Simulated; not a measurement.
{"formula": "SrPb2P2", "space_group": "R-3m", "property": "effective masses", "method": {"name": "r²SCAN+rVV10 without spin–orbit coupling or phonons, as the bare bands' conductivity masses, averaged over each edge's carriers at 300 K", "program": "The DFT code and BoltzTraP2 26.3.1"}, "notes": ["A carrier's mass is the harmonic mean over directions.", "The distance to the next band is the least at one k-point, among the states within 0.1 eV of the edge.", "Spin–orbit coupling on its heavy atoms can change the masses markedly.", "The remaining notes are on the crystal's structure and ground state.", "The ground state's two gaps alone don't show whether spin–orbit coupling has inverted the bands.", "Without spin–orbit coupling, the gap in r²SCAN+rVV10 of a compound of Pb, Bi or Po can be far wider than the real one, as it is in PbTe and Bi₂Te₃.", "With spin–orbit coupling a gap in r²SCAN+rVV10 is usually too narrow, unless the bands are inverted, so it needn't be nearer the real one than the gap without."], "caution": "Some of these results are doubtful; see the notes after them.", "values": {"electron_mass_mₑ": 0.18, "electron_masses_by_direction_mₑ": {"in the ab plane": 0.13, "along c": 0.47}, "electron_density_of_states_mass_mₑ": 0.19, "effective_density_of_conduction_states_at_300_K_per_cm3": 2e+18, "conduction_bottom_at": "Γ", "distance_to_the_next_conduction_band_eV": 1.61, "hole_mass_mₑ": 0.29, "hole_masses_by_direction_mₑ": {"in the ab plane": 0.35, "along c": 0.21}, "hole_density_of_states_mass_mₑ": 0.27, "effective_density_of_valence_states_at_300_K_per_cm3": 3.5e+18, "valence_top_at": "Γ", "distance_to_the_next_valence_band_eV": 1.21}, "structure": {"cell": {"a": 4.175, "c": 28.167}, "sites": [["Sr", "3a", 0, 0, 0], ["Pb", "6c", 0, 0, 0.2166], ["P", "6c", 0, 0, 0.4006]], "relaxed_in": "r²SCAN+rVV10", "starting_structure": "a calculated one from the Alexandria database"}, "ground_state": {"method": "r²SCAN+rVV10", "program": "dft", "energy_above_hull_meV_per_atom": 0, "magnetic_order": "none"}, "notes_on_the_results": {"notes": ["Spin–orbit coupling may invert these bands, which would make these masses false."], "on_the_method": {"known_error": "Spin–orbit coupling takes much of this crystal's gap, so these masses can be far off, which our tests don't cover."}}, "run_times": {"this_property": ["r²SCAN+rVV10 single point with band energies, 3 runs (5 atoms, 200 k-points): from 9 s (bands at 49 k-points) to 18 s (bands at 161 k-points) on 4 vCPUs (Intel Xeon), summing to 39 s.", "r²SCAN+rVV10 single point with band energies, 3 runs (5 atoms, 200 k-points): from 4 s (bands at 254 k-points) to 8 s (bands at 320 k-points) on 16 vCPUs, summing to 18 s.", "BoltzTraP2, band interpolation and Boltzmann transport (5 atoms, 2 bands, 580 irreducible k-points): 35 s on 4 vCPUs (AMD EPYC).", "Together these used 9.7 vCPU-minutes."]}}